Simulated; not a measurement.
{"formula": "Sc2TeS2", "space_group": "Immm", "property": "orbital make-up of the electronic states", "method": {"name": "r²SCAN+rVV10, with Löwdin's projections of the states", "program": "our DFT code", "known_error": "In our tests on 61 crystals, our DFT code and VASP agreed within 0.05 eV on a centre and 1 point on a share nine times in ten, but another choice of orbitals often changes a share by 10 to 60% of itself, and typically moves a centre by 0.1 eV, or by 0.3 for an early metal's d and 0.7 for a metal's p."}, "notes": ["Our DFT code projects the states on free atoms' orbitals, made orthogonal by Löwdin's method, and our own script averages over energy, so counts and shares are approximate.", "A shell's centre is the mean energy of the middle 80% of its filled states, over all its element's atoms, and its marks are the means around their 10% and 90% points. Its count includes its share of the bonds, so a formally empty shell has one too.", "Energies are from the valence-band top, and states are counted down to −17 eV. A shell may have gaps between its marks, so its centre is a mean and needn't be a level. Weight in a distant band can pull a mark far out, and the centre too.", "The shares of the highest filled and the lowest empty state are means over any states that are degenerate with them. Those within 0.3 eV can differ, since a flatter band nearby can outweigh that state.", "The rest of the states lies in shells that aren't named, such as most elements' outer s, or in no orbital, as between the atoms. Most metals' empty p shells aren't projected on, so their neighbours' counts and shares take in part of that weight.", "The d shell of Sc is wide enough to take in part of the neighbours' states, so its weight in the filled states can be too high.", "These states are calculated without spin–orbit coupling, which would split Te 5p.", "The remaining notes are on the crystal's structure and ground state.", "Without spin–orbit coupling, a narrow gap in r²SCAN+rVV10 of a compound of Sb, Te, Hg or Tl can be too wide as well as too narrow."], "values": {"filled_shells": {"Sc 3d": {"electrons_per_atom": 1.7, "centre_eV": null, "lower_mark_eV": null, "upper_mark_eV": -1.1}, "Te 5s": {"electrons_per_atom": 1.7, "centre_eV": -10.4, "lower_mark_eV": -10.7, "upper_mark_eV": -9.9}, "Te 5p": {"electrons_per_atom": 4.7, "centre_eV": -1.78, "lower_mark_eV": -3.7, "upper_mark_eV": -0.6}, "S 3p": {"electrons_per_atom": 4.8, "centre_eV": -3.07, "lower_mark_eV": -4.5, "upper_mark_eV": -1.6}}, "shares_within_0.3_eV_of_the_valence_band_top_percent": {"Te 5p": 61, "S 3p": 28, "Sc 3d": 10, "the rest": 2}, "shares_within_0.3_eV_of_the_conduction_band_bottom_percent": {"Sc 3d": 86, "S 3p": 7, "Te 5p": 2, "the rest": 6}, "shares_of_the_highest_filled_state_percent": {"Te 5p": 62, "S 3p": 32, "Sc 3d": 4, "the rest": 1}, "shares_of_the_lowest_empty_state_percent": {"Sc 3d": 87, "S 3p": 7, "the rest": 6}}, "structure": {"cell": {"a": 3.9, "b": 5.079, "c": 12.531}, "sites": [["Sc", "4i", 0, 0, 0.1707], ["Te", "2b", 0, 0.5, 0.5], ["S", "4j", 0.5, 0, 0.3044]], "relaxed_in": "r²SCAN+rVV10", "starting_structure": "a calculated one, made by putting other elements into a structure from the Materials Project or the Crystallography Open Database and relaxing it with the learned potential PET-OMat"}, "ground_state": {"method": "r²SCAN+rVV10", "program": "our DFT code", "energy_above_hull_meV_per_atom": 25, "magnetic_order": "none"}, "notes_on_the_results": {"notes": ["Part of Sc 3d lies far down, among the s bands, which pull its lower mark down to −8.8 eV, and can pull its centre too, which comes out at −3.02 eV, so neither is given as a value."]}, "run_times": {"this_property": ["Our DFT code, r²SCAN+rVV10 single point with density of states (5 atoms, 7×7×7 k-mesh, 15×15×15 k-mesh for the density of states): 14 s on 16 vCPUs (AMD EPYC)."]}}